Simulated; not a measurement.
{"formula": "TlScSn2Cl8", "space_group": "P-1", "property": "Mössbauer parameters", "of": {"nucleus": "119Sn"}, "method": {"name": "r²SCAN+rVV10", "program": "dft", "known_error": "In our tests its isomer shifts missed 27 measured ones by 0.12 mm/s on average, and its splittings were typically a quarter off, and too large for tin(II)."}, "notes": ["The parameters are for atoms at rest. Velocities are for the γ ray of 23.87 keV. The splitting has the sign of eQVzz, for the excited level's tabulated quadrupole moment Q of −132 mb (Stone, IAEA, INDC(NDS)-0833, 2021).", "The isomer shift is against CaSnO₃ or SnO₂, from the density at the nucleus by a straight line that is fitted to the measured shifts of 27 sites. How well it ranks similar crystals hasn't been tested.", "Spin–orbit coupling is left out, which can move the gradients at and beside Tl and Sn. In our tests it moved some heavy elements' by next to nothing, and Bi's in Bi₂Se₃ by over half.", "The remaining notes are on the crystal's structure and ground state.", "The gap of a halide in r²SCAN+rVV10 is typically 25 to 35% too narrow, by our tests."], "caution": "The crystal's structure or ground state is in some doubt; see the notes after the results.", "structure": {"cell": {"a": 5.988, "b": 6.92, "c": 8.146, "alpha": 92.56, "beta": 105.58, "gamma": 93.44}, "sites": [["Tl", "1a", 0, 0, 0], ["Sc", "1b", 0, 0, 0.5], ["Sn", "2i", 0.5311, 0.5767, 0.2652], ["Cl", "2i", 0.2075, 0.2224, 0.3564], ["Cl", "2i", 0.1549, 0.7192, 0.3787], ["Cl", "2i", 0.3498, 0.0509, 0.7628], ["Cl", "2i", 0.2472, 0.596, -0.0299]], "relaxed_in": "r²SCAN+rVV10", "starting_structure": "a calculated one from the Alexandria database"}, "values": {"sites": {"Sn": {"isomer_shift_mm_per_s": 3.98, "quadrupole_splitting_mm_per_s": 1.21, "Vzz_1e21_V_per_m2": -14.3, "asymmetry": 0.41, "Vzz_axis": "at 19° to its shortest bond (to Cl)"}}}, "ground_state": {"method": "r²SCAN+rVV10", "program": "dft", "energy_above_hull_meV_per_atom": 35, "magnetic_order": "none"}, "notes_on_the_results": {"notes": ["By Löwdin's projections, Sn's valence shell holds 1.91 s and 1.34 p electrons, of which the p orbital along the axis of Vzz holds 0.53 electrons, and the two across it 0.41 each on average. These counts move charge from anions to cations, so they compare only between sites with like neighbours, and to about 0.03 electron. In our tests an imbalance of under 0.2 electron followed the gradient poorly. In a few test crystals an s electron was worth about +3.6 mm/s of shift, and a p electron −0.4.", "The remaining notes are on the crystal's structure and ground state.", "The crystal's relaxation moved far from the starting structure."]}, "run_times": {"this_property": ["r²SCAN+rVV10 single point with electric field gradients (12 atoms, 144 k-points): 12 s on 16 vCPUs (Intel Xeon).", "r²SCAN+rVV10 single point (12 atoms, 144 k-points): 12 s on 16 vCPUs (Intel Xeon).", "Together these used 6.4 vCPU-minutes."]}}